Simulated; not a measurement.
{"series": "On bare α-Fe₂O₃(01-12), one Fe atom takes one OCH₃ after another", "what_changes": "their number", "about": "These values are gathered from the members' own records, and the series may have further members that aren't given here. A pair of members is compared in the methods that have both. The methods disagree on it if two put it in opposite orders, each by more than any stated margin, and it's otherwise too close to tell if one is within that margin. Signs are counted likewise. A percentage is null where the mean size is within the margin. Agreement between methods doesn't show that they're right.", "quantities": [{"quantity": "the energy to take up the last ligand from its acid, in eV", "methods_and_checks": ["A model of a step in thermal atomic layer etching. Materials and reagents are varied systematically, so this pair needn't be a known or workable etch. Each value is the energy of its equation's right side less the left, so a large positive one is a very unfavourable step. What isn't in square brackets is a gas. Each gas is the one written molecule, though some would condense or form dimers, as those of Al and Ga do strongly. Plane-wave PAW DFT, with no zero-point terms. Learned potentials proposed the structures, r²SCAN+rVV10 converged them, and any other method is a single point on those. RPBE has no dispersion term, so can put a state that dispersion binds, as it does a large adsorbed molecule, far too high. This sort missed our check against whether acetylacetone etches oxide powders continuously, a little or not at all, which tests only an order. Over 9 cases, the energy of an atom's whole removal from one flat face in r²SCAN+rVV10 put 7 of 20 like pairs (35%) in the measured order, where the mark was 75% and chance gives 50%. So these energies alone don't tell which oxides an acid etches. No other acid was tested. Split afterwards, 4 of 6 pairs of one valence were right, but only 3 of the other 14. The likely reason is that these energies lack the entropy of the gas that is used up, and so favour a metal that takes more ligands. With two or more ligands on the atom, one search alone can miss a far lower form. "], "members": [{"member": "1", "note": "[surface] + CH₃OH → [Fe with 1 OCH₃, 1 H]. HSE06-D3(BJ) is less sure here.", "r²SCAN+rVV10": -1.3, "HSE06-D3(BJ)": -1.23, "rev-vdW-DF2": -0.98, "RPBE": -0.35, "ωB97M-V": -1.37}, {"member": "2", "note": "[Fe with 1 OCH₃, 1 H] + CH₃OH → [Fe with 2 OCH₃, 2 H]. With 2 OCH₃, 1 of the surface's own O has changed site. That state's energy includes this, on which the methods can differ much. HSE06-D3(BJ) is less sure here.", "r²SCAN+rVV10": -1.48, "HSE06-D3(BJ)": -1.39, "rev-vdW-DF2": -1.18, "ωB97M-V": -1.58}, {"member": "3", "note": "[Fe with 2 OCH₃, 2 H] + CH₃OH → [Fe with 3 OCH₃, 3 H]. With 2 OCH₃, 1 of the surface's own O has changed site. That state's energy includes this, on which the methods can differ much. With 3 OCH₃, the Fe atom has moved 2.8 Å from its site, and is already partly removed. HSE06-D3(BJ) is less sure here. Its own record lists a doubt.", "r²SCAN+rVV10": -0.71, "HSE06-D3(BJ)": -0.81, "rev-vdW-DF2": -0.42}]}]}